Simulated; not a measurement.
{"formula": "Mg3Cu8Ge", "space_group": "R3m", "property": "Bader charges", "method": {"name": "r²SCAN, with Bader's analysis of the density", "program": "our DFT code", "known_error": "In our tests on over 100 crystals, our DFT code's and VASP's mean charges of an element differed by 0.01 e in the median, and by about 0.3 e at most, in perchlorates, where our DFT code's match a calculation with all the electrons."}, "notes": ["Sites are numbered by element in the order of the structure's list, and are given only where an element's atoms differ by 0.05 e or more.", "A Bader charge is not an oxidation state: in a salt it's usually smaller, and in an alloy it also counts how the atoms share the space.", "Our own script averages the atoms' charges, and gives any maximum of the density on a bond between two like atoms of a non-metal or metalloid to those atoms.", "Electrons between the atoms, as in an electride, count as an atom's unless the density has a maximum there."], "structure": {"cell": {"a": 4.878, "c": 24.053}, "sites": [["Mg", "3a", 0, 0, 0], ["Mg", "3a", 0, 0, 0.1262], ["Mg", "3a", 0, 0, 0.5044], ["Cu", "3a", 0, 0, 0.3144], ["Cu", "3a", 0, 0, 0.8144], ["Cu", "9b", 0.1666, 0.8334, 0.3977], ["Cu", "9b", 0.1668, 0.8332, 0.8974], ["Ge", "3a", 0, 0, 0.628]], "relaxed_in": "r²SCAN", "starting_structure": "a calculated one from the Alexandria database"}, "values": {"mean_charges_e": {"Mg": 1.58, "Cu": -0.54, "Ge": -0.45}, "charges_of_unlike_sites_e": {"Cu1": -0.31, "Cu2": -0.73, "Cu3": -0.6, "Cu4": -0.48}, "mean_basin_volumes_Å3": {"Mg": 6.0, "Cu": 15.9, "Ge": 20.4}}, "ground_state": {"method": "r²SCAN", "program": "our DFT code", "energy_above_hull_meV_per_atom": 63, "magnetic_order": "none"}, "run_times": {"this_property": ["Our DFT code, r²SCAN single point with Bader charges (12 atoms, 500 k-points): 73 s on 4 vCPUs (Intel Xeon)."]}}